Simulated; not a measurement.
{"formula": "BiIn2RuO8", "space_group": "Cmmm", "property": "phonon spectrum", "method": {"name": "harmonic phonons by finite displacements in r²SCAN", "program": "The DFT code for the forces and phonopy 4.13 for the interpolation, with our own scripts for the force constants and sums", "known_error": "In our tests of r²SCAN on magnetic insulators, mostly with a U, the highest optical frequency at Γ, without any longitudinal shift, was typically 1% from the measured one and at worst 35% (17 crystals), and the entropy, which lacks the spins' part, up to 22% too low (4)."}, "notes": ["The force constants are from frozen waves at 8 distinct wavevectors, on a superlattice that is at least 9 Å across.", "Its magnetic state has less symmetry than its space group, as has any distortion that comes with it, which can split modes, and where it makes two kinds of one named point, the softer is listed.", "The sums over the modes are given whether or not the crystal survives to each temperature, and leave out anharmonicity, thermal expansion and the spins' part.", "An instability between the calculated wavevectors could be missed, as could a weak one to a uniform strain.", "The Debye temperature is that of a Debye spectrum with the same mean frequency, and can lie far from the usual one, which rests on the sound waves.", "The dispersion's lines are in the reciprocal axes of the conventional cell, and run from Γ up to the wave that doubles the primitive cell. A point with * is interpolated, which is least sure for the lowest branches, and can make a real mode imaginary. On a superlattice under 10 Å across, a low mode with * can be off by half or more, as one was in our test of HfVGe. The moments make some equivalent directions unlike. Each line is only one of those, and its indices don't say which. Here the interpolation may well make the lowest modes too soft. Without the LO–TO splitting, its longitudinal modes may be too low at ζ = 0, and any interpolated point is less sure.", "A negative frequency is an imaginary one.", "Wavevectors q are in the reciprocal axes of the conventional cell.", "The vibrations are calculated without spin–orbit coupling, which can shift them with such heavy atoms.", "The remaining notes are on the crystal's structure and ground state.", "The magnetic orders were compared without spin–orbit coupling, which is strong on Ru, and can change which is lowest.", "r²SCAN can choose the wrong magnetic order, or give one to a crystal that really has none."], "caution": "Some of these results are doubtful; see the notes after them.", "values": {"has_imaginary_modes": false, "highest_frequency_cm-1": 742, "optical_frequencies_at_gamma_cm-1": [93, 96, 101, 118, 145, 166, 169, 184, 219, 226, 242, 267, 268, 290, 294, 340, 376, 393, 399, 427, 427, 462, 484, 495, 502, 509, 549, 556, 568, 608, 642, 668, 738], "frequencies_at_zone_boundary_cm-1": {"q = (0, 0, 1/2)": [38, 73, 85, 86, 140, 152, 155, 156, 157, 171, 172, 179, 180, 212, 254, 264, 291, 313, 336, 369, 372, 446, 448, 451, 466, 468, 508, 510, 518, 527, 554, 565, 594, 625, 702, 710], "q = (1, 0, 1/2)": [40, 75, 94, 95, 127, 152, 160, 168, 168, 169, 181, 192, 206, 208, 251, 268, 283, 291, 333, 354, 381, 423, 427, 469, 469, 474, 479, 497, 521, 552, 559, 603, 628, 653, 675, 702], "q = (1, 0, 0)": [45, 51, 75, 86, 108, 115, 128, 137, 166, 193, 195, 209, 219, 247, 256, 266, 275, 303, 333, 378, 398, 414, 420, 428, 452, 466, 501, 503, 523, 545, 554, 621, 650, 652, 659, 716], "q = (1/2, 1/2, 0)": [79, 92, 105, 107, 122, 133, 135, 135, 166, 169, 177, 179, 217, 254, 268, 271, 275, 286, 360, 364, 394, 414, 431, 432, 450, 459, 479, 515, 544, 557, 560, 581, 640, 658, 667, 733], "q = (1/2, 1/2, 1/2)": [86, 110, 116, 121, 132, 134, 138, 148, 160, 166, 185, 195, 221, 222, 247, 262, 279, 286, 340, 350, 372, 426, 449, 449, 460, 469, 481, 508, 523, 552, 555, 555, 640, 654, 691, 700]}, "dispersion_cm-1": {"(ζ, 0, 0)": {"ζ = 0": [0, 0, 0, 93, 96, 101, 118, 145, 166, 169, 184, 219, 226, 242, 267, 268, 290, 294, 340, 376, 393, 399, 427, 427, 462, 484, 495, 502, 509, 549, 556, 568, 608, 642, 668, 738], "ζ = 1/2*": [53, 75, 102, 104, 111, 131, 132, 149, 166, 171, 176, 197, 229, 255, 268, 273, 277, 301, 349, 358, 398, 402, 424, 441, 445, 467, 503, 522, 539, 541, 546, 617, 617, 650, 660, 724], "ζ = 1": [45, 51, 75, 86, 108, 115, 128, 137, 166, 193, 195, 209, 219, 247, 256, 266, 275, 303, 333, 378, 398, 414, 420, 428, 452, 466, 501, 503, 523, 545, 554, 621, 650, 652, 659, 716]}, "(0, ζ, 0)": {"ζ = 0": [0, 0, 0, 93, 96, 101, 118, 145, 166, 169, 184, 219, 226, 242, 267, 268, 290, 294, 340, 376, 393, 399, 427, 427, 462, 484, 495, 502, 509, 549, 556, 568, 608, 642, 668, 738], "ζ = 1/2*": [-20, 56, 94, 95, 114, 116, 128, 148, 167, 175, 180, 187, 212, 246, 263, 273, 275, 288, 334, 386, 391, 419, 422, 428, 458, 460, 481, 502, 517, 554, 562, 579, 638, 642, 671, 740], "ζ = 1": [45, 51, 75, 86, 108, 115, 128, 137, 166, 193, 195, 209, 219, 247, 256, 266, 275, 303, 333, 378, 398, 414, 420, 428, 452, 466, 501, 503, 523, 545, 554, 621, 650, 652, 659, 716]}, "(0, 0, ζ)": {"ζ = 0": [0, 0, 0, 93, 96, 101, 118, 145, 166, 169, 184, 219, 226, 242, 267, 268, 290, 294, 340, 376, 393, 399, 427, 427, 462, 484, 495, 502, 509, 549, 556, 568, 608, 642, 668, 738], "ζ = 1/4*": [26, 44, 89, 91, 97, 112, 142, 145, 163, 169, 182, 201, 216, 220, 265, 266, 292, 303, 338, 374, 379, 417, 441, 441, 458, 489, 494, 502, 516, 542, 555, 567, 601, 631, 682, 728], "ζ = 1/2": [38, 73, 85, 86, 140, 152, 155, 156, 157, 171, 172, 179, 180, 212, 254, 264, 291, 313, 336, 369, 372, 446, 448, 451, 466, 468, 508, 510, 518, 527, 554, 565, 594, 625, 702, 710]}}, "density_of_states": {"bin_width_cm-1": 40, "percent_of_modes": [0, 3, 9, 10, 10, 4, 8, 4, 4, 5, 6, 8, 6, 8, 3, 4, 4, 2, 1]}, "mean_frequency_cm-1": 342, "mean_frequency_by_element_cm-1": {"Bi": 141, "In": 169, "Ru": 273, "O": 420}, "debye_temperature_of_the_mean_frequency_K": 657, "widest_gap_cm-1": 16, "branch_groups": [{"branches": 18, "range_cm-1": [0, 313], "kinetic_energy_percent": {"O": 41, "In": 32, "Bi": 16, "Ru": 11}}, {"branches": 18, "range_cm-1": [329, 742], "kinetic_energy_percent": {"O": 93}}], "zero_point_energy_meV_per_atom": 63.7, "vibrational_free_energy_meV_per_atom": {"50 K": 63, "100 K": 62, "200 K": 52, "298 K": 34, "600 K": -55, "1000 K": -230}, "vibrational_entropy_J_per_K_mol_atoms": {"50 K": 1.5, "100 K": 5.3, "200 K": 13.5, "298 K": 20.5, "600 K": 35.6, "1000 K": 47.8}, "isochoric_heat_capacity_J_per_K_mol_atoms": {"50 K": 3.3, "100 K": 8.3, "200 K": 15.5, "298 K": 19.4, "600 K": 23.2, "1000 K": 24.3}, "isochoric_specific_heat_at_298_K_J_per_g_K": 0.348, "mean_on_site_force_constant_N_per_m": {"Bi": 357, "In": 247, "Ru": 565, "O": 194}, "rms_displacement_along_one_axis_at_298_K_Å": null, "rms_displacement_along_one_axis_at_0_K_Å": null, "rms_displacement_by_axis_at_298_K_Å": null}, "structure": {"cell": {"a": 6.729, "b": 6.881, "c": 6.532}, "sites": [["Bi", "2a", 0, 0, 0], ["In", "4l", 0, 0.5, 0.2555], ["Ru", "2d", 0, 0, 0.5], ["O", "4g", 0.3076, 0, 0], ["O", "4h", 0.2799, 0, 0.5], ["O", "8n", 0, 0.1855, 0.2711]], "relaxed_in": "r²SCAN", "starting_structure": "a calculated one from the Alexandria database"}, "ground_state": {"method": "r²SCAN", "program": "dft", "energy_above_hull_meV_per_atom": 42, "magnetic_order": "antiferromagnetic"}, "notes_on_the_results": {"notes": ["With so small a gap the electrons are smeared by 0.15 eV, as a metal's are, which can put some of them across it.", "The band gap in r²SCAN is too small for Born charges, so the LO–TO splitting is left out near Γ, and the top of each band of modes may be too low. So may the highest frequency, and any gap between the bands may be too wide or not be real.", "No mode is imaginary at the wavevectors that were calculated. Between them the interpolation dips to 30i cm⁻¹ in a few modes, which is probably its own error. Calculated directly at q = (0, 2/5, 0), where it gave 28i, the lowest mode is 33 cm⁻¹.", "The zone's boundary is listed only where a wave doubles the cell. The softest mode there has 73% of its kinetic energy on Bi and 21% on In, and moves the atoms mostly along b. Bi moves furthest.", "The displacements are unsettled and may be far off, and the sums at 50 to 200 K are less sure than the rest, since they rest on the longest waves, which the interpolation makes too soft.", "The forces are those of its calculated antiferromagnetic order at 0 K.", "The remaining notes are on the crystal's structure and ground state.", "Without a U, the gap in r²SCAN of a compound with moments on an open d shell can be several times too narrow."]}, "run_times": {"this_property": ["r²SCAN single point, 103 runs (spin-polarised): from 16 s (24 atoms, 240 k-points) to 10 min (48 atoms, 120 k-points) on 16 vCPUs, summing to 6.1 h.", "r²SCAN single point, 11 runs (120 atoms, 48 k-points, spin-polarised): 4.6 to 8.2 min each on 32 vCPUs (Intel Xeon), summing to 72 min.", "phonopy, phonon spectrum and thermal properties from given force constants (12 atoms): 3 s on 4 vCPUs (AMD EPYC).", "phonopy, phonon density of states from given force constants (12 atoms): 2 s on 4 vCPUs (AMD EPYC).", "phonopy, phonon dispersion from given force constants (12 atoms): 2 s on 4 vCPUs (AMD EPYC).", "Together these used 136 vCPU-hours."]}}